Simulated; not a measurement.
{"formula": "Hf2Co2Ir2GaAl", "space_group": "P-4m2", "property": "altermagnetism and spin splitting", "method": {"name": "r²SCAN", "program": "The DFT code and BoltzTraP2 26.3.1", "known_error": "Its classing of a given order agreed with a second analysis for all 137 antiferromagnets in our tests, and r²SCAN overstated the largest splitting by 40% in the one metal that we set against photoemission (Yang et al., arXiv:2405.12575)."}, "notes": ["These values belong to the calculated collinear order, which may well not be the real one, and another order would have others.", "The remaining notes are on the crystal's structure and ground state.", "r²SCAN can give a metal moments that are too large, or that the real one lacks, and can choose the wrong order."], "structure": {"cell": {"a": 4.378, "c": 6.197}, "sites": [["Hf", "1a", 0, 0, 0], ["Hf", "1c", 0.5, 0.5, 0.5], ["Co", "2g", 0, 0.5, 0.2505], ["Ir", "2g", 0, 0.5, 0.7469], ["Ga", "1b", 0.5, 0.5, 0], ["Al", "1d", 0, 0, 0.5]], "relaxed_in": "r²SCAN", "starting_structure": "a calculated one from the Open Quantum Materials Database"}, "values": {"is_altermagnet": true, "largest_spin_moment_within_a_sphere_μB": 1.45, "wave_type": "d", "mean_splitting_in_the_top_1_eV_of_filled_states_eV": 0.022, "mean_splitting_in_the_bottom_1_eV_of_empty_states_eV": 0.033, "largest_splitting_in_those_filled_states_eV": 0.141, "largest_spin_polarisation_of_a_current_percent": null, "is_clearly_below_other_sorts_of_order": false, "best_other_order_less_best_altermagnet_meV_per_magnetic_atom": -1.8}, "ground_state": {"method": "r²SCAN", "program": "dft", "energy_above_hull_meV_per_atom": 0, "magnetic_order": "antiferromagnetic"}, "notes_on_the_results": {"notes": ["In the calculated order, spins are opposed in 2/3 of the Co–Co pairs at 4.38 Å and in none at 6.19 Å. The real crystal's pattern can be another.", "It is an altermagnet, of d-wave type. No translation or inversion takes one spin's atoms to the other's, but a fourfold rotoinversion does. So the two spins' bands are split, with a sign that changes across two surfaces through Γ. Of the orders that were searched, the best that isn't an altermagnet lies within 4 meV per Co of it, which is too close to rank. That compares the best order of each sort on the structure and k-points of the search's rougher runs, and so leaves out what each gains by relaxing. The two oppose about the same shares of the near pairs of spins, so a list of orders by those shares may show them as one. An order that alternates from cell to cell is no altermagnet. For each of the 5 distinct ways to double the cell, the one that is most like this order was also run, with no atom moved from this order's own relaxed structure. The lowest of those, which alternates across the (110) planes, lies within 4 meV per Co of it, which is too close to rank. The energy that is given for the best other order counts the lowest of the doubled cells too.", "The splittings leave out spin–orbit coupling, and are between each band and the same band of the other spin at its k-point. A mean splitting is over a mesh of 1,009 k-points that is skewed to keep off the planes where symmetry allows no splitting. The largest splitting found in the top 1 eV of the filled states is 0.14 eV, between −0.07 and +0.08 eV from the Fermi level, at a point near k = (0.5, 0.23, 0.5). Bands are paired in order of energy, which understates a splitting where they cross. By BoltzTraP2, at 300 K and with one relaxation time for both spins, a current is polarised by 3% at most, which is less than the k-mesh resolves. Here k is in the reciprocal axes of the conventional cell."]}, "run_times": {"this_property": ["r²SCAN single point with band energies (8 atoms, 720 k-points, bands at 504 k-points, spin-polarised): 35 s on 16 vCPUs (AMD EPYC).", "BoltzTraP2, band interpolation and Boltzmann transport for one spin (8 atoms, 3 bands, 288 irreducible k-points): 2 s on 16 vCPUs (AMD EPYC).", "r²SCAN single point, 2 runs (spin-polarised): 21 s (8 atoms, 288 k-points) and 33 s (16 atoms, 144 k-points) on 4 vCPUs (AMD EPYC).", "r²SCAN single point, 4 runs (16 atoms, 144 k-points, spin-polarised): 12 to 40 s each on 16 vCPUs, summing to 93 s.", "Together these used 38 vCPU-minutes."]}}